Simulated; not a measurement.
{"step": "CH3CH(CH3)O* → CH3C(CH3)O* + H*", "face": "γ-TiAl(110)", "about": "Part of a network of reactions for the thermal atomic layer deposition of TiAl on itself. The slab was cut from the crystal at rev-vdW-DF2's lattice (a = 2.808, c = 4.064 Å), and is 8.4 Å thick, with its lowest 57% of atoms held and Al outermost. Its indices are those of the usual four-atom cell, whose a is √2 times that one. In rev-vdW-DF2 it had the lowest surface energy, by only 1 to 3%, of 8 endings of 5 low-index faces that aren't polar, each in its smallest cell, at chemical potentials midway between those of the film's equilibria with its two neighbouring solids. In rev-vdW-DF2's tests of this slab with Cl, CO and an adatom, a finer k-mesh than the energies' moved an energy of adsorption by up to 0.02 eV (1.3%), a wider cell (where the site was the same) by 0.02 eV (1.4%), and more held layers by 0.09 eV (6.0%), where the percentages are of those energies' mean size. The film is taken to be this form of the crystal, though it may grow in another, or be amorphous. The clean slab has no moment in rev-vdW-DF2, but r²SCAN+rVV10 has a magnetic state that is 5 meV an atom lower, which isn't used.", "method": "Plane-wave PAW DFT in our DFT code. rev-vdW-DF2 made the structures and vibrations, from starts that learned potentials proposed, and r²SCAN+rVV10, optB88-vdW and RPBE are single points on those structures. optB88-vdW is close kin to rev-vdW-DF2, so their agreement shows little, and RPBE has no dispersion, so it binds large fragments too weakly. A star marks what is adsorbed. Each fragment is alone in its cell on a clean face, where a film that grows is crowded and rough. Energies are electronic, with no zero-point energy unless they say so. The slab is Al48Ti36, with its lowest 48 atoms held, in a cell of 1.37 nm² by 27.5 Å, with a dipole correction. Its k-mesh is 2×2 shifted for structures and 3×3 for energies, which are extrapolated from a Gaussian smearing of 0.2 eV. Each energy had a search for lower electronic states. rev-vdW-DF2's also tested for a magnet, and the other methods have spin only where it found one. Wavenumbers are with the slab held still, so by the reduced mass the stretch of a bond to one of its atoms is too low, by up to about half where that atom is much the lighter. Reactants and products are each at their lowest found, and apart, from runs that aren't among those timed here. Atoms count as bonded within 1.22 times the sum of their covalent radii plus 0.1 Å, and hollows of different stacking aren't told apart.", "search": "The learned potential PET-MAD began 18 scans and 40 guesses with the bonds half made, and refined the lowest, which it also tried at 24 other places. Another learned potential climbed from 32 copies of the lowest tops. DFT tried 3 of the lowest paths, and a lower one may exist. Moves between sites and conformers are taken to be faster than the step. One calculator jumped between all these structures, which is the likely cause of any warning on its trajectory's energy.", "known_errors": ["Against 15 barriers of small molecules on Ru, Rh, Ir and NiAl, derived from measurements (three are those of functionals that match molecular beams, one of them RPBE), the mean absolute error was 0.41 eV (46% of the mean size) in rev-vdW-DF2, 0.50 (55%) in r²SCAN+rVV10, 0.35 (39%) in optB88-vdW and 0.16 (18%) in RPBE. On average rev-vdW-DF2 put the 7 from the gas 0.56 eV (77%) too low, the 5 splittings on the surface 0.29 eV (31%) too low and the 3 recombinations 0.28 eV (22%) too high. In rev-vdW-DF2, 29 differences between them of over 0.2 eV (0.87 on average) were 58% off, and 86% had the right sign. So rev-vdW-DF2 missed our pass mark (0.2 eV and 25%, with differences under 50% off and 85% right in sign). RPBE met it. Trends between faces are barely tested. No measured case had a halogen, a precursor or a large ligand, or was on Mo or a silicide.", "A random 162 steps were searched again on PET-MAD alone, about three times as hard and from another seed. In rev-vdW-DF2 its top was over 0.1 eV lower (about 14% of a typical barrier) in 24, and that much higher in 11. Only 10 of the lower ones were converged saddles that lead to the products, and those were at most 0.5 eV lower.", "As a test of the program alone, VASP made r²SCAN+rVV10 single points on the same structures for 1099 steps of smaller fragments without spin. Its barriers differed from our DFT code's by a mean 0.004 eV (0.6% of their mean size), and by at most 0.03."], "outcome": "The top is a saddle that was converged on DFT's forces, with a negative curvature along its mode. DFT relaxations from its two sides gave the structures before and after it. Those could stop at 0.05 eV/Å, so either may be a shelf and no true minimum.", "top_above_the_reactants_eV": {"rev-vdW-DF2": 1.57, "r²SCAN+rVV10": 1.66, "optB88-vdW": 1.63, "RPBE": 1.98, "range": "0.41 eV, 24% of their mean size (0.09 eV without RPBE)"}, "reaction_energy_eV": {"rev-vdW-DF2": 0.1, "r²SCAN+rVV10": 0.16, "optB88-vdW": 0.09, "RPBE": 0.62, "range": "0.53 eV, 219% of their mean size (0.07 eV without RPBE)", "signs": "agree"}, "rates": {"about": "By transition-state theory, at kT/h over the highest in free energy of the top and the two sides, with no tunnelling, diffusion or count of equivalent paths. Where two fragments meet, a constant is per site, and is to be multiplied by both coverages. The adsorbate's atoms vibrate harmonically on a rigid slab, with imaginary modes and those under 50 cm⁻¹ raised to that, which understates the entropy of what is loosely bound.", "°C": [200, 300, 400], "forward": {"rev-vdW-DF2_zero_point_change_to_the_top_eV": -0.18, "rev-vdW-DF2_prefactor_over_the_top_at_300_°C_per_s": "8.9e+11", "log10_rate_constant_per_s": {"rev-vdW-DF2": [-2.9, -0.2, 1.6], "r²SCAN+rVV10": [-3.9, -1.1, 0.9], "optB88-vdW": [-3.6, -0.8, 1.1], "RPBE": [-7.3, -3.9, -1.5], "range": [4.4, 3.7, 3.1], "range_without_RPBE": [1.0, 0.9, 0.7]}}, "backward": {"rev-vdW-DF2_zero_point_change_to_the_top_eV": -0.01, "rev-vdW-DF2_prefactor_over_the_top_at_300_°C_per_s": "1.1e+13", "log10_rate_constant_per_s": {"rev-vdW-DF2": [-2.5, 0.2, 2.2], "r²SCAN+rVV10": [-2.9, -0.1, 1.9], "optB88-vdW": [-3.3, -0.4, 1.6], "RPBE": [-1.4, 1.1, 2.9], "range": [1.9, 1.5, 1.3], "range_without_RPBE": [0.8, 0.6, 0.6]}}}, "in_rev-vdW-DF2": {"apart": {"CH3CH(CH3)O*": "O to 2 Al", "CH3C(CH3)O*": "C to 1 Al; O to 1 Al and 2 Ti", "H*": "H to 1 Al and 2 Ti"}, "along_the_path": {"before": {"eV_against_the_top_on_the_structures_mesh": -1.59, "parting_C5–H6_Å": 1.11, "bonded": "O to 2 Al"}, "top": {"eV_against_the_top_on_the_structures_mesh": 0.0, "parting_C5–H6_Å": 1.59, "bonded": "C to 1 Ti; H to 1 Al and 1 Ti; O to 2 Al and 1 Ti"}, "after": {"eV_against_the_top_on_the_structures_mesh": -0.78, "parting_C5–H6_Å": 2.38, "bonded": "C to 1 Ti; H to 1 Al and 2 Ti; O to 2 Al and 1 Ti"}}, "at_the_top": {"bonds_to_the_slab_Å": {"C5–Ti(s)": [2.52], "H6–Ti(s)": [1.85], "H6–Al(s)": [1.91], "O11–Al(s)": [1.91, 1.93], "O11–Ti(s)": [2.35]}, "own_bonds_Å": {"C1–C5": 1.51, "C5–C7": 1.51, "C5–O11": 1.44}, "bader_charge_e": -1.64, "bader_charges_e": {"C1": 0.0, "C5": 0.27, "C7": 0.01, "O11": -1.46}, "work_function_eV": {"clean": 4.29, "with_it": 3.79}, "d_band_centre_of_the_bonded_atoms_when_clean_eV": 1.13, "largest_move_of_a_slab_atom_Å": 0.48, "wavenumbers_cm-1": "1064i 99 127 163 216 229 244 271 307 404 479 524 720 883 909 927 983 1056 1135 1178 1343 1358 1408 1412 1429 1434 1526 2870 2904 2965 2966 2996 3008", "structure_Å": "C1 0.00 0.00 2.56; H2 0.22 -0.93 2.02; H3 0.77 0.15 3.33; H4 -0.97 -0.13 3.07; C5 -0.07 1.21 1.65; H6 -0.91 0.34 0.62; C7 -0.41 2.45 2.44; H8 -1.45 2.40 2.78; H9 -0.29 3.37 1.86; H10 0.23 2.50 3.35; O11 1.16 1.35 0.90; Ti(s) -0.42 1.35 -0.85; Al(s) -2.67 -0.08 0.00; Al(s) 1.86 -0.17 -0.03; Al(s) 1.78 2.93 -0.01"}}, "run_times": ["a search for a fragment's poses with the learned potential PET-MAD (95 atoms): 981 s on 16 vCPUs (Intel Xeon).", "a search for a step's saddles with the learned potential PET-MAD (95 atoms): 1,868 s on 16 vCPUs (AMD EPYC).", "rev-vdW-DF2 search for a saddle and its ends in our DFT code, with the learned potential PET-MAD choosing the steps, 2 runs (95 atoms): 165 to 1,045 s each on 16 vCPUs (AMD EPYC, Intel Xeon).", "rev-vdW-DF2 relaxation of a slab in our DFT code (84 atoms): 24 s on 16 vCPUs (AMD EPYC).", "rev-vdW-DF2 single point on a slab in our DFT code, with a search for lower electronic states, 3 runs (84 to 95 atoms): 22 to 315 s each on 16 vCPUs (AMD EPYC).", "r²SCAN+rVV10 single point on a slab in our DFT code, with a search for lower electronic states, 2 runs (84 to 95 atoms): 122 to 402 s each on 16 vCPUs (AMD EPYC, Intel Xeon).", "optB88-vdW single point on a slab in our DFT code, with a search for lower electronic states, 2 runs (84 to 95 atoms): 37 to 59 s each on 16 vCPUs (AMD EPYC).", "RPBE single point on a slab in our DFT code, with a search for lower electronic states, 2 runs (84 to 95 atoms): 27 to 42 s each on 16 vCPUs (AMD EPYC).", "searches for saddles and their ends with a learned potential, and not DFT (95 atoms): 21 s on one shared H100.", "rev-vdW-DF2 force constants of an adsorbate by finite differences in our DFT code, 2 runs (95 atoms): 496 to 511 s each on 16 vCPUs (AMD EPYC)."]}